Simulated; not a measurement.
{"formula": "Y8PSe4S3", "space_group": "R-3m", "property": "relaxed structure and formation energy", "method": {"name": "r²SCAN", "program": "dft", "known_error": "On compounds other than oxides and halides in our tests, it missed measured formation enthalpies by 0.06 eV per atom and volumes by 1.6% on average. Its competing phases and elements may have used any of our builds. Put on one zero, their energies agreed within 0.13 meV per atom in nine of ten, but about one magnetic run in fifty ended in another state."}, "notes": ["A learned potential took the relaxation's first steps, and DFT finished it. No distortion of lower symmetry was looked for, except any that an order of spins or orbitals brings, so the crystal may be unstable against one.", "The hull is built from a list of measured and predicted phases of these elements, in the same method. Most of those were relaxed by a learned potential and then loosely by DFT, which in a few left the potential's cell as it was.", "In our tests the cohesive energies of 22 transition metals missed by 0.4 eV per atom on average, and a compound carries its elements' errors in proportion.", "The states at the Fermi level are averaged over about 0.1 eV.", "A label such as Y1 counts that element's sites, in the structure's order.", "The formation energy is relative to hcp Y (ferromagnetic in r²SCAN, unlike the real metal; the moments lower that metal by about 40 meV per Y atom), black P (measured enthalpies usually start from red P or else from white P, which lies higher), trigonal Se and orthorhombic S₈.", "Our list of phases has no other structure of this formula, so none was compared."], "structure": {"cell": {"a": 7.966, "c": 19.915}, "sites": [["Y", "6c", 0, 0, 0.2586], ["Y", "18h", 0.165, 0.835, 0.0747], ["P", "3a", 0, 0, 0], ["Se", "3b", 0, 0, 0.5], ["Se", "9d", 0.5, 0, 0.5], ["S", "9e", 0.5, 0, 0]], "relaxed_in": "r²SCAN", "before_relaxation": {"source": "a calculated one from the Alexandria database", "space_group": "R-3m", "cell": {"a": 7.992, "c": 19.959}, "sites": [["Y", "6c", 0, 0, 0.2588], ["Y", "18h", 0.1648, 0.8352, 0.0746], ["P", "3a", 0, 0, 0], ["Se", "3b", 0, 0, 0.5], ["Se", "9d", 0.5, 0, 0.5], ["S", "9e", 0.5, 0, 0]]}}, "values": {"formation_energy_eV_per_atom": -2.134, "energy_above_hull_meV_per_atom": 1, "cohesive_energy_eV_per_atom": 5.59, "band_gap_eV": 0.0, "states_at_fermi_level_per_eV_per_atom": 0.37, "unenhanced_sommerfeld_coefficient_mJ_per_K2_per_mol_of_atoms": 0.87, "density_g_per_cm3": 5.25, "volume_Å3_per_atom": 22.8, "magnetic_order": "none", "dimensions_of_bonding": 3, "is_polar": false, "nearest_neighbours_Å": {"Y–P": 2.72, "Y–S": 2.74, "Y–Se": 2.93}, "neighbours": {"Y1": "3 S at 2.74 Å and 3 Se at 2.94 Å [YS₃Se₃ octahedron, angles 85 to 93°]", "Y2": "1 P at 2.72 Å, 2 S at 2.75 Å and 3 Se (2 at 2.93 and 1 at 2.96 Å) [YPS₂Se₃ octahedron, angles 85 to 93°]", "P": "6 Y at 2.72 Å", "Se1": "6 Y at 2.96 Å", "Se2": "6 Y (4 at 2.93 and 2 at 2.94 Å)", "S": "6 Y (2 at 2.74 and 4 at 2.75 Å)"}, "shortest_distances_of_other_pairs_Å": {"Y–Y": 3.75}, "lowest_mixture_of_other_formulas": [{"formula": "Y6PSe3S2", "space_group": "C2/m", "share_of_atoms": 0.75, "formation_energy_eV_per_atom": -2.128, "structure_is_from": "Alexandria"}, {"formula": "Y2SeS", "space_group": "R-3m", "share_of_atoms": 0.25, "formation_energy_eV_per_atom": -2.153, "structure_is_from": "Alexandria"}], "energy_above_that_mixture_meV_per_atom": 1}, "notes_on_the_results": {"notes": ["Through its 3 Se and 3 S, Y1 shares edges with 12 Y, and corners with 6 Y (Y–S/Se–Y 180°). Through its 1 P, 3 Se and 2 S, Y2 shares edges with 12 Y, and corners with 6 Y (Y–P/S/Se–Y 180°).", "The relaxed crystal is itself among the listed phases, one from Alexandria.", "No lower state came from starting with parallel spins."]}, "run_times": {"relaxation_and_ground_state": ["The learned potential PET-MAD, first guess at the structure, which DFT may not use (16 atoms): 20 s on 4 vCPUs (AMD EPYC).", "r²SCAN single point, 2 runs (16 atoms): 14 s (108 k-points, light settings) and 16 s (3×3×3 k-mesh, spin-polarised) on 4 vCPUs (AMD EPYC).", "r²SCAN single point, 3 runs (16 atoms): from 9 s (108 k-points, spin-polarised, light settings) to 19 s (700 k-points) on 16 vCPUs (AMD EPYC), summing to 39 s.", "r²SCAN relaxation (16 atoms, 5×5×5 k-mesh, 5 steps): 14 s on 16 vCPUs (AMD EPYC).", "r²SCAN single point with band energies (16 atoms, 5×5×5 k-mesh, bands at 90 k-points): 15 s on 16 vCPUs (AMD EPYC).", "Together these used 21 vCPU-minutes."]}}